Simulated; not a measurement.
{"formula": "LuNi", "space_group": "Pnma", "property": "an error bar on a formation energy", "method": {"name": "BEEF-vdW's ensemble, starting from the crystal as relaxed in r²SCAN", "program": "VASP 6.6.1", "settings": {"compare": "elements"}, "run_in": "BEEF-vdW", "as_run": ["Energies in BEEF-vdW, by VASP. Each spread is one standard deviation over its ensemble of functionals, with the structures and densities held.", "The crystal was relaxed again in BEEF-vdW, without spin, as its ground state had no moments, and its volume grew by 4.2%."], "by_quantity": ["formation energy: BEEF-vdW, with its ensemble's spread"], "in_general": "The crystal, its elements and competing phases are relaxed in BEEF-vdW, which has an ensemble of variants (Wellendorff et al., 2012). All variants are GGAs with the same dispersion, so their spread misses shared errors. Of our 124 nonmagnetic compounds, 65% had a measured enthalpy within one spread. BEEF-vdW's formation enthalpies averaged 0.18 eV per atom too shallow for insulators, 0.12 for carbides, nitrides and borides, and about right for intermetallics. VASP gives the energies, their parts, forces and stresses, and ASE makes the ensemble's members from the parts. Our own scripts step the structures to their minima, take differences between phases, and work out the members' spread and shares."}, "notes": ["Energies in BEEF-vdW, by VASP. Each spread is one standard deviation over its ensemble of functionals, with the structures and densities held.", "It wasn't set against any competing phase."], "structure": {"cell": {"a": 6.919, "b": 4.011, "c": 5.31}, "sites": [["Lu", "4c", 0.1795, 0.25, 0.1317], ["Ni", "4c", 0.0361, 0.25, 0.6252]], "relaxed_in": "r²SCAN", "starting_structure": "a calculated one from the Materials Project"}, "values": {"formation_energy_in_BEEF-vdW_in_eV_per_atom": -0.501, "spread_of_the_formation_energy_over_BEEF-vdW's_ensemble_in_eV_per_atom": 0.1}, "notes_on_the_results": {"notes": ["The crystal was relaxed again in BEEF-vdW, without spin, as its ground state had no moments, and its volume grew by 4.2%.", "Formation energy: −0.501 eV per atom, with a spread of 0.100, from hcp Lu (space group P6_3/mmc) and ferromagnetic fcc Ni (space group Fm-3m)."], "on_the_method": {"uncertainty_of_the_calculation": {"formation energy": "0.1 eV per atom"}}}, "run_times": {"this_calculation": ["VASP, BEEF-vdW single point, 2 runs (8 atoms): 42 s (36 k-points, light settings) and 19 min (280 k-points) on 16 vCPUs (AMD EPYC).", "The learned potential PET-OMat, finite-difference Hessian to precondition DFT's relaxation (8 atoms): 9 s on 4 vCPUs (Intel Xeon).", "VASP, BEEF-vdW relaxation (8 atoms, 120 k-points, 5 steps): 9.8 min on 16 vCPUs (AMD EPYC).", "VASP, BEEF-vdW single point with its error ensemble, 3 runs: from 40 s (1 atom, 21×21×21 k-mesh, spin-polarised) to 4.4 min (8 atoms, 280 k-points) on 16 vCPUs, summing to 6.3 min.", "Together these used 9.7 vCPU-hours."]}}